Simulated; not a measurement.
{"formula": "Gd4Hf3O12", "space_group": "P-1", "property": "surface energy and band edges", "of": {"face": "(1 1 1)", "termination": "O, with O at 0.36 Å and O at 0.48 Å beneath it as cut"}, "method": {"name": "r²SCAN on a slab", "program": "dft", "known_error": "Magnets with a gap are untested, and on ten faces of other crystals ionisation energies were on average 0.8 eV too low in r²SCAN and 0.4 eV off in HSE06, and up to 1.7 and 1.1 too low."}, "notes": ["The slab was started in the crystal's magnetic order, and no other was tried at the face.", "The band edges are the crystal's own, and leave out the face's states in the gap.", "The moments are sizes, for each element's outermost atoms, however deep those lie. Each is within a sphere whose radius is about 0.4 of its atom's shortest bond, so a change in that bond at the face changes the value by that alone.", "The cut breaks 9.5 Gd–O (2.30 to 2.44 Å) and 4.8 Hf–O (2.08 to 2.13 Å) bonds per nm², for the two new faces together.", "The slab's atoms weren't shaken in DFT, so any distortion that orders the orbitals at the face may have been missed. In our tests with a U on six faces whose ions have a choice of orbitals, shaking lowered two surface energies, by 12 and 23%.", "The slab is bare and stoichiometric. A learned potential (PET-OMat, with Tb for Gd) chose its cut and starting positions, from which r²SCAN relaxed it, with its middle held. A reconstruction may have been missed.", "The values leave out spin–orbit coupling.", "The remaining notes are on the crystal's structure and ground state.", "The gap in r²SCAN is typically 20 to 30% too narrow, by our tests.", "r²SCAN can choose the wrong magnetic order, or give one to a crystal that really has none."], "caution": "The crystal's structure or ground state is in some doubt; see the notes after the results.", "structure": {"cell": {"a": 6.347, "b": 6.406, "c": 6.63, "alpha": 99.9, "beta": 97.92, "gamma": 99.96}, "sites": [["Gd", "2i", 0.3003, 0.1344, 0.6093], ["Gd", "2i", 0.384, 0.6996, 0.8677], ["Hf", "1a", 0, 0, 0], ["Hf", "2i", 0.1527, 0.6004, 0.334], ["O", "2i", 0.0114, 0.6813, 0.8724], ["O", "2i", 0.0797, 0.9045, 0.2949], ["O", "2i", 0.1668, 0.4303, 0.5738], ["O", "2i", 0.3116, 0.0638, 0.9412], ["O", "2i", 0.4056, 0.8079, 0.5623], ["O", "2i", 0.4117, 0.584, 0.1824]], "relaxed_in": "r²SCAN", "starting_structure": "a guess, made by putting other elements into another crystal's structure, and relaxing or resizing it with learned potentials", "slab": {"atoms": 228, "thickness_A": 18.4, "surface_cell": {"a": 9.77, "b": 17.19, "gamma": 91.3}}}, "values": {"surface_energy_J_per_m2": 1.0, "ionisation_energy_eV": 6.47, "electron_affinity_eV": 1.7, "gap_at_face_eV": 4.3, "filled_surface_states_above_valence_top_eV": 0.3, "empty_surface_states_below_conduction_bottom_eV": 0.17, "tensile_surface_stress_averaged_over_directions_N_per_m": 3.1, "outer_atoms_move_out_from_slab_middle_A": {"O": -0.51}, "moment_within_spheres_of_topmost_atoms_μB": {"Gd": 6.85}, "their_moment_within_spheres_in_the_crystal_μB": {"Gd": 6.84}}, "ground_state": {"method": "r²SCAN", "program": "dft", "energy_above_hull_meV_per_atom": 0, "magnetic_order": "antiferromagnetic", "kind_of_order_is_decided_in_this_method": false}, "notes_on_the_results": {"notes": ["Relaxing forms new Hf–O bonds of 2.19 Å in place of severed ones.", "HSE06 wasn't run on this slab, and so gives no band edges, but it gives the crystal a gap of 6.06 eV.", "The remaining notes are on the crystal's structure and ground state.", "The magnetic order is undecided, since the lowest states are too close to rank with confidence."]}, "run_times": {"this_property": ["The learned potential PET-OMat, first guess at the structure, which DFT may not use (38 atoms): 11 s on 4 vCPUs (AMD EPYC).", "The learned potential PET-OMat, screening and relaxations of candidate slabs, 6 runs: from 10 s (at most 96 atoms) to 11 min (at most 171 atoms, 12 faces) on 16 vCPUs (AMD EPYC), summing to 27 min.", "r²SCAN relaxation in a fixed cell, 5 runs (spin-polarised, cell with vacuum): from 2.9 min (152 atoms, 2 k-points, 5 steps) to 9.2 min (228 atoms, 2 k-points, 6 steps) on 16 vCPUs (AMD EPYC), summing to 29 min.", "r²SCAN relaxation in a fixed cell (228 atoms, 4 k-points, spin-polarised, cell with vacuum, 6 steps): 8.9 min on 32 vCPUs (AMD EPYC).", "r²SCAN single point, 9 runs (spin-polarised): from 21 s (38 atoms, 32 k-points) to 9.8 min (228 atoms, 6 k-points, cell with vacuum) on 16 vCPUs (AMD EPYC), summing to 41 min.", "r²SCAN single point with band energies, 5 runs (spin-polarised): from 17 s (38 atoms, 12 k-points, bands at 1 k-point) to 25 min (228 atoms, 4 k-points, bands at 14 k-points, cell with vacuum) on 16 vCPUs (AMD EPYC), summing to 64 min.", "HSE06 single point with band energies (38 atoms, 12 k-points, bands at 7 k-points, spin-polarised): 2.2 min on 32 vCPUs (Intel Xeon).", "Together these used 49 vCPU-hours.", "These runs were for 3 cuts of its faces together."]}}